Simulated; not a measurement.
{"material": "amorphous SiO₂/largely crystalline HfO₂ with an oxide layer of 75% Al and 25% La", "family": "dipole layers between amorphous silica and largely crystalline hafnia", "design": {"dopant": "Al", "codopant": "La", "share": 25}, "added_cations_1e14_per_cm2": {"Al": 5.44, "La": 1.81}, "method": "Learned potentials made this structure. NEP89 quenched the two films, and PET-MAD relaxed them, and then, with every mass set to 25 u, melted the middle of the stack at 5000 K, held it at 3200 K for 4.5 ps, cooled it to 1400 K in 9 ps and then to 100 K, and relaxed it. r²SCAN at 500 eV (PAW, Γ point, dipole correction) then relaxed it for up to 12 steps, towards 0.12 eV/Å. Atoms tagged 0 stayed where the potentials put them, and those tagged 2 moved as one body. The undoped stacks' and crystalline oxides' values were calculated beforehand in the DFT code, with the same PAW files. A threshold shift is the vacuum step of a blank, which is the same stack with a layer of HfO₂, less this stack's.", "check_against_measurements": "This method missed its check: for six elements, differences between mean shifts were 0.32 V off, where 0.25 was allowed and predicting no change gives 0.44. That supports a large change's direction, and not its size. The other quantities are unchecked. Measured with Al alone, in other stacks: +40 mV for each 10¹⁴/cm² (Suarez-Segovia et al., IEEE Electron Device Letters), and +0.12 V for 0.56 nm of its oxide (Zheng et al., IEEE Transactions on Electron Devices, 2022).", "limits": "There is no silicon channel, gate metal or fixed charge, and the layer was put at the interface by hand. The potentials have no explicit long-range electrostatics. PET-MAD's energies favour large dipoles more than r²SCAN's do, so it probably exaggerates differences between layers. The slab's free faces can set its gap. The melt's height is fixed by an assumed volume for each oxide, which the added thickness mostly repeats.", "note": "This is one small glass. Its step scatters from glass to glass by 0.6 to 1.2 V, depending on the layer, so only the mean of many is a prediction. A state's shares are as the DFT code divides it among the atoms, and another division would give other shares.", "zero_of_the_shifts": "The blank only adds HfO₂ to HfO₂, which should shift nothing, yet its vacuum step lies 0.26 ± 0.05 V from that of the stack with no layer, for an unknown cause. So the zero of these shifts is unsure by about that much, and those from the blank were mostly more negative than the measured ones. This layer's mean shift is negative from the blank and positive from the stack with no layer, so the calculation doesn't show which way it moves a threshold.", "threshold_shift_of_all_cells_V": {"mean": -0.22, "standard_error": 0.081, "cells": 126, "mean_from_the_stack_with_no_layer": 0.052}, "r2SCAN": {"vacuum_step_hafnia_less_silica_eV": -1.167, "slab_gap_eV": 3.737, "highest_filled_state_shares": {"O": 0.94, "Si": 0.0, "Hf": 0.01, "La": 0.0, "Al": 0.05}, "lowest_empty_state_shares": {"O": 0.42, "Si": 0.0, "Hf": 0.58, "La": 0.0, "Al": 0.0}, "threshold_shift_V": -0.456, "largest_force_left_eV_per_angstrom": 0.055, "dopants": {"Al": {"effective_coordination_number": 3.87, "oxygen_bond_angstrom": 1.767, "share_of_its_oxygens_on_Si": 0.19, "share_of_its_oxygens_on_Hf": 0.56}, "La": {"effective_coordination_number": 5.49, "oxygen_bond_angstrom": 2.399, "share_of_its_oxygens_on_Si": 0.17, "share_of_its_oxygens_on_Hf": 0.83}}, "Si_O_Si_bridges": 45, "oxygens_on_one_Si": 6, "O_O_bonds": 0}, "structure_from_the_learned_potentials": {"cell_angstrom": [10.5, 10.5, 29.0], "elements": "O Si O Si O O O Si Si Si Si O O O O O O O Si O O O O O O O O Si Si O O O Si Si Si Si O O O O O Si O Si Si O O Si O O O Si Si Si O O Si O O O O O O O O O O Si Si O O Si O O O O Hf O Hf O Hf O O O O O O O Hf O O O O Hf O Hf Hf Hf Hf Hf O O O O O O O O Hf Hf O O O O O O O O Hf Hf O O Hf O Hf O O Hf O Hf O Hf O O Hf O Hf O Hf Hf O Hf O O O La O O O Al O O Al O O Al Al Al O O Al O La O", "tags": "11100011011101111000110011011101001011001111000111100000000100000100000112211211111112122112122122112222121111211122211212222222211211212212112211111111111111111111", "positions_angstrom": [[6.879, 8.349, 15.183], [3.758, 2.491, 12.155], [6.82, 2.602, 10.142], [8.991, 2.382, 6.545], [5.299, 9.043, 7.444], [9.316, 6.219, 5.459], [3.254, 1.448, 13.281], [9.221, 1.325, 11.463], [4.609, 7.704, 8.027], [1.946, 4.909, 11.631], [6.904, 2.967, 11.714], [1.76, 10.382, 10.473], [9.418, 9.768, 7.806], [7.837, 1.7, 12.441], [6.904, 5.71, 9.866], [2.653, 6.297, 12.138], [4.379, 5.087, 9.73], [3.86, 3.095, 8.332], [1.38, 1.75, 6.904], [6.755, 5.609, 5.452], [2.819, 3.775, 12.378], [4.864, 7.601, 9.625], [10.026, 8.776, 5.458], [5.055, 3.831, 6.193], [5.291, 6.271, 11.887], [8.665, 0.811, 10.046], [8.08, 2.36, 7.899], [4.094, 6.562, 12.967], [9.533, 4.319, 11.372], [9.437, 5.223, 10.022], [10.437, 7.407, 7.657], [7.974, 4.198, 11.993], [5.292, 5.45, 6.125], [2.692, 6.386, 6.476], [2.673, 0.899, 9.635], [8.342, 5.941, 9.085], [4.204, 8.045, 13.588], [9.932, 2.749, 11.192], [0.071, 2.704, 6.817], [8.96, 0.892, 5.84], [1.966, 4.519, 10.026], [2.083, 1.167, 14.365], [0.356, 4.95, 12.115], [0.597, 9.531, 11.228], [9.948, 10.167, 6.308], [8.339, 5.241, 7.644], [8.464, 3.611, 5.626], [7.537, 1.521, 9.147], [9.765, 8.259, 15.219], [10.132, 0.15, 11.999], [5.384, 2.91, 12.288], [4.161, 2.634, 6.81], [5.199, 0.071, 7.959], [8.218, 5.172, 6.025], [0.951, 0.298, 6.306], [2.693, 2.35, 6.138], [10.4, 7.28, 6.026], [2.547, 5.174, 7.569], [3.906, 0.121, 8.937], [10.3, 8.715, 10.056], [8.208, 7.57, 8.926], [5.4, 6.366, 7.492], [3.919, 6.022, 5.442], [6.625, 0.3, 8.667], [1.715, 1.569, 8.467], [3.4, 1.906, 10.692], [4.995, 1.237, 6.833], [9.597, 8.398, 8.656], [3.162, 4.442, 8.897], [3.12, 7.67, 7.37], [1.366, 6.71, 5.624], [5.419, 6.193, 10.276], [3.281, 2.856, 19.441], [1.988, 9.742, 23.554], [1.99, 6.244, 23.558], [8.504, 0.43, 15.043], [6.732, 4.318, 19.151], [1.987, 2.741, 23.554], [8.645, 9.188, 16.415], [0.089, 6.328, 19.833], [3.781, 0.813, 19.508], [9.921, 8.065, 18.001], [4.94, 5.183, 18.897], [6.854, 6.366, 19.95], [5.524, 10.099, 19.884], [4.394, 4.494, 21.545], [7.438, 7.694, 17.614], [9.643, 4.5, 21.543], [3.139, 7.993, 23.13], [3.218, 9.451, 18.8], [0.639, 9.707, 19.883], [9.647, 7.992, 21.545], [1.946, 0.981, 18.33], [3.136, 0.992, 23.127], [6.914, 0.995, 21.741], [2.437, 2.911, 17.498], [0.553, 9.742, 22.025], [5.804, 6.244, 22.029], [1.347, 8.096, 18.8], [8.628, 7.522, 19.427], [9.64, 0.998, 21.542], [1.668, 4.494, 21.74], [9.68, 9.746, 23.493], [9.678, 2.746, 23.494], [8.732, 2.04, 19.118], [9.681, 6.244, 23.5], [4.371, 1.281, 17.649], [2.834, 6.831, 19.474], [2.906, 10.178, 16.717], [3.223, 4.874, 19.729], [6.918, 4.495, 21.739], [6.306, 2.156, 15.152], [0.566, 2.721, 19.994], [1.688, 4.681, 18.387], [4.39, 0.993, 21.544], [7.241, 6.243, 23.557], [4.431, 9.745, 23.502], [1.988, 10.087, 14.751], [7.284, 0.706, 19.389], [8.385, 0.994, 23.126], [8.526, 4.975, 18.493], [4.431, 6.241, 23.498], [8.39, 7.993, 23.129], [1.673, 7.993, 21.738], [3.136, 4.491, 23.128], [7.237, 2.746, 23.556], [6.921, 7.992, 21.74], [5.8, 2.745, 22.028], [7.239, 9.742, 23.555], [10.477, 0.967, 19.014], [6.001, 10.349, 13.469], [5.801, 9.743, 22.029], [6.446, 5.276, 15.667], [8.262, 9.511, 19.645], [0.551, 2.744, 22.025], [0.275, 2.855, 17.363], [8.388, 4.494, 23.128], [1.665, 0.993, 21.738], [9.872, 1.834, 15.741], [0.553, 6.245, 22.029], [6.085, 2.561, 19.969], [10.297, 4.314, 19.048], [4.396, 7.999, 21.547], [4.427, 2.743, 23.497], [4.017, 5.564, 14.219], [1.296, 7.891, 14.438], [3.704, 4.088, 16.59], [4.582, 9.739, 15.913], [1.894, 8.408, 16.894], [6.571, 7.0, 16.22], [8.745, 3.35, 15.357], [0.631, 1.847, 14.186], [7.13, 3.667, 15.81], [1.065, 8.565, 12.366], [6.544, 3.196, 17.425], [7.122, 0.94, 14.076], [5.889, 1.579, 16.814], [4.565, 5.366, 15.844], [2.546, 1.655, 15.855], [6.973, 0.359, 17.463], [5.384, 9.091, 14.454], [9.926, 0.254, 17.173], [4.985, 7.821, 18.844], [4.855, 6.913, 16.678]]}, "structure_after_r2SCAN": {"cell_angstrom": [10.5, 10.5, 29.0], "elements": "O Si O Si O O O Si Si Si Si O O O O O O O Si O O O O O O O O Si Si O O O Si Si Si Si O O O O O Si O Si Si O O Si O O O Si Si Si O O Si O O O O O O O O O O Si Si O O Si O O O O Hf O Hf O Hf O O O O O O O Hf O O O O Hf O Hf Hf Hf Hf Hf O O O O O O O O Hf Hf O O O O O O O O Hf Hf O O Hf O Hf O O Hf O Hf O Hf O O Hf O Hf O Hf Hf O Hf O O O La O O O Al O O Al O O Al Al Al O O Al O La O", "tags": "11100011011101111000110011011101001011001111000111100000000100000100000112211211111112122112122122112222121111211122211212222222211211212212112211111111111111111111", "positions_angstrom": [[7.157, 8.109, 15.041], [3.831, 2.426, 12.118], [6.872, 2.577, 10.145], [8.991, 2.382, 6.545], [5.299, 9.043, 7.444], [9.316, 6.219, 5.459], [3.477, 1.26, 13.166], [9.285, 1.289, 11.398], [4.609, 7.704, 8.027], [1.99, 4.81, 11.662], [6.962, 2.922, 11.716], [1.779, 10.389, 10.468], [9.418, 9.768, 7.806], [7.919, 1.639, 12.385], [6.912, 5.667, 9.82], [2.744, 6.167, 12.2], [4.379, 5.089, 9.709], [3.86, 3.095, 8.332], [1.38, 1.75, 6.904], [6.755, 5.609, 5.452], [2.81, 3.639, 12.417], [4.882, 7.59, 9.622], [10.026, 8.776, 5.458], [5.055, 3.831, 6.193], [5.392, 6.168, 11.839], [8.73, 0.793, 9.979], [8.08, 2.36, 7.899], [4.241, 6.392, 12.958], [9.57, 4.292, 11.357], [9.445, 5.221, 10.025], [10.437, 7.407, 7.657], [8.027, 4.154, 12.002], [5.292, 5.45, 6.125], [2.692, 6.386, 6.476], [2.681, 0.905, 9.627], [8.342, 5.941, 9.085], [4.37, 7.861, 13.592], [9.983, 2.726, 11.144], [0.071, 2.704, 6.817], [8.96, 0.892, 5.84], [1.993, 4.477, 10.05], [2.353, 0.905, 14.269], [0.397, 4.901, 12.118], [0.64, 9.496, 11.205], [9.948, 10.167, 6.308], [8.339, 5.241, 7.644], [8.464, 3.611, 5.626], [7.561, 1.501, 9.137], [10.009, 8.044, 15.112], [10.154, 0.099, 11.959], [5.437, 2.885, 12.259], [4.161, 2.634, 6.81], [5.199, 0.071, 7.959], [8.218, 5.172, 6.025], [0.951, 0.298, 6.306], [2.693, 2.35, 6.138], [10.4, 7.28, 6.026], [2.547, 5.174, 7.569], [3.906, 0.121, 8.937], [10.332, 8.694, 10.035], [8.208, 7.57, 8.926], [5.4, 6.366, 7.492], [3.919, 6.022, 5.442], [6.625, 0.3, 8.667], [1.715, 1.569, 8.467], [3.431, 1.931, 10.638], [4.995, 1.237, 6.833], [9.597, 8.398, 8.656], [3.162, 4.442, 8.897], [3.12, 7.67, 7.37], [1.366, 6.71, 5.624], [5.445, 6.168, 10.233], [3.649, 2.572, 19.318], [2.448, 9.468, 23.377], [2.449, 5.97, 23.381], [8.768, 0.22, 14.913], [7.121, 4.064, 18.996], [2.446, 2.468, 23.377], [8.915, 8.983, 16.313], [0.514, 6.063, 19.66], [4.145, 0.541, 19.374], [10.295, 7.799, 17.866], [5.325, 4.873, 18.703], [7.178, 6.099, 19.809], [5.92, 9.835, 19.701], [4.853, 4.221, 21.368], [7.792, 7.416, 17.454], [10.103, 4.226, 21.366], [3.599, 7.719, 22.953], [3.565, 9.174, 18.659], [1.037, 9.422, 19.726], [10.106, 7.718, 21.368], [2.292, 0.708, 18.183], [3.595, 0.719, 22.95], [7.374, 0.721, 21.564], [2.794, 2.638, 17.368], [1.013, 9.468, 21.848], [6.264, 5.97, 21.852], [1.738, 7.799, 18.653], [9.039, 7.206, 19.249], [10.1, 0.725, 21.365], [2.128, 4.221, 21.563], [10.139, 9.472, 23.316], [10.137, 2.473, 23.317], [9.116, 1.806, 18.982], [10.141, 5.97, 23.323], [4.707, 1.049, 17.527], [3.238, 6.54, 19.325], [3.232, 9.906, 16.591], [3.636, 4.588, 19.582], [7.378, 4.222, 21.562], [6.577, 1.938, 15.009], [0.979, 2.442, 19.821], [2.085, 4.409, 18.251], [4.849, 0.72, 21.367], [7.7, 5.97, 23.38], [4.89, 9.471, 23.325], [2.299, 9.827, 14.643], [7.669, 0.448, 19.216], [8.845, 0.721, 22.949], [8.919, 4.808, 18.406], [4.89, 5.968, 23.321], [8.849, 7.719, 22.952], [2.133, 7.72, 21.561], [3.596, 4.218, 22.951], [7.697, 2.472, 23.378], [7.38, 7.719, 21.563], [6.26, 2.471, 21.851], [7.699, 9.469, 23.378], [10.845, 0.677, 18.892], [6.267, 10.097, 13.348], [6.261, 9.469, 21.852], [6.758, 5.032, 15.465], [8.658, 9.257, 19.434], [1.01, 2.471, 21.848], [0.617, 2.632, 17.204], [8.847, 4.221, 22.951], [2.124, 0.72, 21.561], [10.155, 1.598, 15.627], [1.012, 5.971, 21.852], [6.489, 2.29, 19.794], [10.686, 4.025, 18.876], [4.855, 7.726, 21.37], [4.887, 2.47, 23.32], [4.235, 5.334, 14.148], [1.514, 7.656, 14.307], [4.089, 3.768, 16.445], [4.94, 9.542, 15.83], [2.243, 8.113, 16.74], [6.903, 6.74, 16.056], [9.061, 3.127, 15.205], [0.901, 1.571, 14.085], [7.441, 3.434, 15.629], [1.155, 8.497, 12.289], [6.936, 2.964, 17.264], [7.367, 0.702, 13.96], [6.207, 1.365, 16.679], [4.884, 5.1, 15.728], [2.853, 1.382, 15.74], [7.32, 0.146, 17.288], [5.655, 8.86, 14.361], [10.249, 0.014, 17.041], [5.364, 7.556, 18.71], [5.199, 6.641, 16.546]]}, "run_times": ["melt and quench of 2 cells with the learned potential PET-MAD, 64 runs (164 atoms): 3,128 to 5,920 s each on 4 vCPUs (AMD EPYC).", "r²SCAN relaxation, 128 runs (164 atoms): 128 to 1,549 s each on 16 vCPUs (AMD EPYC, Intel Xeon).", "HSE06 single point, 4 runs (164 atoms): 584 to 747 s each on 16 vCPUs (Intel Xeon)."]}